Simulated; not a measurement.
{"material": "TaNi₂Ga on c-BN(110)", "family": "contacts to nitride semiconductors", "design": {"semiconductor": "c-BN", "face": "(110)", "contact": "TaNi2Ga"}, "name": "TaNi₂Ga on c-BN(110)", "semiconductor": "c-BN", "semiconductor_face": "(110)", "contact": "TaNi2Ga", "contact_structure": "relaxed from COD 1522471", "contact_space_group": "Fm-3m", "spin": "none, so any magnetic order is left out", "terminating_element": null, "segregated_element": null, "method": "Periodic cells of alternating semiconductor and contact, each with two interfaces and its own orientation of the contact, which takes the strain. The learned potential PET-MAD chose each cell's endings and arrangement. Our DFT code then relaxed all but the semiconductor's middle in r²SCAN (PAW, 480 eV). A barrier joins r²SCAN's Fermi level to the bulk's HSE06 band edges through the electrostatic potential in that middle, with spin–orbit coupling in the valence edge. It and the interface energy are means of the cell's two interfaces. The interface energy is against the bulk semiconductor and the strained contact, whose strain energy is the learned potential's, at the chemical potentials given, which are in the middle of any range that is left free, and against the pure element for any added atoms. That with no reservoir has each cell at the potentials that favour it least, of those that the two crystals allow. A relaxation has settled once its forces are under 0.12 eV/Å and the next step promises under 0.03 eV, or once they are under 0.35 eV/Å and two steps have gained under 0.03 eV.", "check_against_measurements": {"summary": "This method failed its comparison with measurements on such contacts. Against published electron barriers of 13 contacts on GaN and AlN, it was 1.16 eV off (root mean square), though studies of n-type and p-type layers differ by more than that among themselves. Within one study, the difference between two contacts was 1.00 eV off, which is worse than the 0.42 eV of predicting none. AlGaN₂, BN, most compounds and interface energies are unchecked. That comparison came before the search was made to favour stoichiometric faces, and a rerun of most of its cases was still worse than predicting none. The calculated gaps of GaN and AlN are 3.15 and 5.61 eV, against a measured 3.43 (Liu et al., MRS Proceedings) and 6.02 (Physical Review B 82, 075208, 2010). So these values are this method's, and aren't known to be a real contact's.", "properties": {}}, "notes": ["every interface is clean and at 0 K; the search lets the outer 3 to 4 Å of each crystal mix, which for a reactive metal can take up most or all of the contact, as that may be only 11 Å thick", "the search is short and can miss the lowest arrangement, and the barriers have no image lowering or band bending", "the k-mesh is shifted to leave out the zone's centre, so states at a band's very edge aren't sampled; a negative barrier means that the Fermi level lies in the band, and its size is rough", "VASP supplied the band edges' small steps from the k-mesh to the true extrema, and the spin–orbit shift", "in choosing the cells, any more or less N than a stoichiometric face has was priced at whichever end of the semiconductor's range of chemical potentials favours it least"], "electron_barrier_eV": 3.02, "hole_barrier_eV": 2.76, "hse06_band_gap_eV": 5.78, "interface_energy_J_per_m2": 3.66, "interface_energy_with_no_reservoir_J_per_m2": 3.81, "values_are": "means over the cells", "cells_without_a_result": 0, "barrier_standard_error_eV": 0.16, "barrier_standard_error_is": "from the 0.27 eV by which such a contact's cells usually scatter", "chemical_potentials_against_the_elements_eV": {"B": -1.32, "N": -1.32, "Ta": -0.49, "Ni": -0.25, "Ga": -0.49}, "cells": [{"contact_face": "(111)", "contact_strains_percent": [6.8, -5.1], "area_angstrom2": 46.2, "formula": "B75Ga12N75Ni27Ta12", "electron_barrier_eV": 2.94, "hole_barrier_eV": 2.85, "interface_energy_J_per_m2": 3.73, "rough_electron_barriers_at_the_semiconductors_upper_and_lower_faces_from_the_field_in_its_middle_eV": [2.74, 3.13], "k_mesh": [6, 4, 1], "largest_force_eV_per_angstrom": 0.159, "relaxation_settled": true, "thickest_mixed_layer_angstrom": 0.0, "contact_atoms": 51, "contact_atoms_over_3.6_angstrom_from_the_semiconductors": 34, "structure_from_the_learned_potential": {"lattice_angstrom": [[2.555, 3.613, 0.0], [-7.665, 7.227, 0.0], [-2.211, 3.121, 34.34]], "species": ["Ga", "Ga", "Ga", "Ni", "Ni", "Ni", "Ta", "Ta", "Ta", "Ni", "Ni", "Ni", "N", "N", "N", "B", "B", "N", "B", "N", "B", "B", "N", "B", "N", "B", "N", "B", "N", "B", "N", "B", "N", "N", "B", "N", "N", "B", "N", "B", "B", "B", "B", "N", "B", "N", "B", "N", "B", "B", "N", "N", "B", "N", "N", "B", "B", "N", "N", "N", "B", "B", "N", "N", "N", "N", "N", "B", "B", "B", "B", "B", "N", "N", "N", "N", "N", "B", "B", "B", "B", "B", "N", "N", "N", "N", "N", "B", "B", "B", "B", "B", "N", "N", "N", "N", "N", "B", "B", "B", "B", "B", "N", "N", "N", "N", "N", "B", "B", "B", "B", "B", "N", "N", "N", "N", "N", "B", "B", "B", "B", "B", "B", "B", "N", "B", "B", "N", "N", "N", "N", "B", "B", "B", "B", "B", "N", "B", "N", "N", "N", "N", "B", "B", "N", "N", "B", "B", "B", "N", "N", "N", "B", "B", "B", "B", "B", "N", "N", "N", "N", "N", "Ni", "Ni", "Ni", "Ga", "Ga", "Ga", "Ni", "Ni", "Ni", "Ta", "Ta", "Ta", "Ni", "Ni", "Ni", "Ga", "Ga", "Ga", "Ni", "Ni", "Ni", "Ta", "Ta", "Ta", "Ni", "Ni", "Ni", "Ga", "Ga", "Ga", "Ni", "Ni", "Ni", "Ta", "Ta", "Ta", "Ni", "Ni", "Ni"], "cartesian_positions_angstrom": [[-3.088, 7.657, -13.442], [-1.367, 4.112, -13.492], [-7.34, 7.651, -13.398], [-5.161, 8.853, -12.508], [-1.622, 1.728, -12.614], [-3.583, 5.214, -12.538], [-1.285, 6.268, -11.656], [-5.52, 6.437, -11.62], [0.402, 2.921, -11.609], [-3.3, 7.64, -11.103], [-1.86, 3.928, -11.103], [-0.04, 0.433, -11.02], [-2.543, 2.64, -9.608], [-2.58, 6.324, -9.58], [-5.107, 9.912, -9.546], [-1.302, 5.416, -9.518], [-3.83, 9.053, -9.502], [-5.11, 6.292, -9.51], [-1.243, 1.831, -9.519], [0.011, 2.668, -9.499], [1.282, 1.851, -9.472], [-3.836, 5.541, -9.425], [-3.829, 4.485, -8.348], [-2.556, 3.585, -8.321], [1.283, 4.489, -8.306], [-2.558, 7.235, -8.304], [-1.282, 4.489, -8.299], [0.007, -0.014, -8.284], [-3.838, 8.107, -8.282], [0.006, 3.614, -8.276], [-6.381, 8.098, -8.284], [-5.109, 7.236, -8.266], [-2.562, 2.692, -7.037], [-2.557, 6.312, -7.035], [-1.278, 5.412, -7.012], [-0.004, 2.702, -7.012], [-5.102, 6.308, -7.006], [-3.828, 5.41, -7.011], [-5.106, 9.93, -7.01], [-1.278, 1.801, -7.008], [-3.834, 9.025, -6.996], [1.278, 1.808, -6.993], [-2.55, 3.605, -5.743], [-3.829, 4.51, -5.768], [-2.554, 7.226, -5.74], [-1.274, 4.52, -5.753], [0.002, 3.607, -5.73], [-3.838, 8.122, -5.744], [-5.114, 7.223, -5.72], [0.006, 0.001, -5.73], [-6.385, 8.127, -5.745], [1.279, 4.511, -5.746], [-3.831, 5.42, -4.473], [-2.555, 6.33, -4.47], [-2.553, 2.717, -4.466], [-1.274, 5.428, -4.461], [-1.277, 1.813, -4.463], [-5.111, 6.323, -4.464], [0.005, 2.712, -4.462], [-5.112, 9.946, -4.466], [-3.836, 9.036, -4.46], [1.283, 1.808, -4.46], [-3.832, 8.13, -3.194], [-1.278, 4.517, -3.194], [-3.832, 4.517, -3.194], [-6.387, 8.13, -3.194], [1.278, 4.517, -3.194], [-5.11, 7.227, -3.194], [-2.555, 3.613, -3.194], [-2.555, 7.227, -3.194], [-7.665, 7.227, -3.194], [0.0, 3.613, -3.194], [-5.11, 6.323, -1.916], [-2.555, 2.71, -1.916], [-2.555, 6.323, -1.916], [-5.11, 9.936, -1.916], [0.0, 2.71, -1.916], [-3.832, 9.033, -1.916], [-1.278, 5.42, -1.916], [-3.832, 5.42, -1.916], [-6.387, 9.033, -1.916], [-1.278, 1.807, -1.916], [-3.832, 8.13, -0.639], [-1.278, 4.517, -0.639], [-3.832, 4.517, -0.639], [-6.387, 8.13, -0.639], [1.278, 4.517, -0.639], [-5.11, 7.227, -0.639], [-2.555, 3.613, -0.639], [-2.555, 7.227, -0.639], [-7.665, 7.227, -0.639], [0.0, 3.613, -0.639], [-5.11, 6.323, 0.639], [-2.555, 2.71, 0.639], [-2.555, 6.323, 0.639], [-5.11, 9.936, 0.639], [0.0, 2.71, 0.639], [-3.832, 9.033, 0.639], [-1.278, 5.42, 0.639], [-3.832, 5.42, 0.639], [-6.387, 9.033, 0.639], [-1.278, 1.807, 0.639], [-3.832, 8.13, 1.916], [-1.278, 4.517, 1.916], [-3.832, 4.517, 1.916], [-6.387, 8.13, 1.916], [1.278, 4.517, 1.916], [-5.11, 7.227, 1.916], [-2.555, 3.613, 1.916], [-2.555, 7.227, 1.916], [-7.665, 7.227, 1.916], [0.0, 3.613, 1.916], [-5.11, 6.323, 3.194], [-2.555, 2.71, 3.194], [-2.555, 6.323, 3.194], [-5.11, 9.936, 3.194], [0.0, 2.71, 3.194], [-3.832, 9.033, 3.194], [-1.278, 5.42, 3.194], [-3.832, 5.42, 3.194], [-6.387, 9.033, 3.194], [-1.278, 1.807, 3.194], [0.005, -0.01, 4.458], [-0.004, 3.608, 4.456], [-6.39, 8.126, 4.468], [-5.109, 7.226, 4.453], [-2.552, 7.219, 4.455], [1.279, 4.505, 4.474], [-1.282, 4.511, 4.472], [-3.828, 8.122, 4.462], [-3.833, 4.508, 4.47], [-2.556, 3.604, 4.461], [-1.274, 1.807, 5.719], [1.279, 1.81, 5.716], [-3.829, 5.415, 5.716], [-1.275, 5.412, 5.728], [-0.001, 2.705, 5.741], [-3.823, 9.032, 5.711], [-5.102, 6.315, 5.727], [-2.551, 6.312, 5.747], [-5.105, 9.926, 5.744], [-2.555, 2.695, 5.748], [-5.099, 7.239, 6.997], [-0.005, 3.613, 7.03], [-6.377, 8.098, 7.026], [-1.294, 4.484, 7.062], [0.014, -0.017, 7.03], [-2.56, 3.593, 7.038], [-2.559, 7.205, 7.033], [1.281, 4.475, 7.052], [-3.821, 8.1, 7.034], [-3.833, 4.468, 7.05], [-1.271, 1.92, 8.118], [-3.847, 5.534, 8.109], [-1.285, 5.53, 8.163], [-3.821, 9.156, 8.125], [1.286, 1.902, 8.15], [-5.104, 6.276, 8.18], [-0.002, 2.635, 8.228], [-2.552, 2.626, 8.268], [-2.58, 6.258, 8.293], [-5.1, 9.883, 8.285], [0.31, 1.989, 10.016], [-5.167, 5.751, 10.01], [-0.579, 6.003, 10.164], [-4.971, 10.45, 10.485], [-2.922, 7.004, 10.433], [-1.218, 3.719, 10.858], [-5.344, 7.981, 11.365], [1.062, 4.808, 11.687], [-3.405, 4.686, 11.544], [-5.758, 5.569, 12.358], [0.643, 2.362, 12.414], [-1.3, 5.91, 12.521], [-4.867, 10.859, 13.383], [-3.69, 6.805, 12.983], [-1.603, 3.396, 13.366], [-5.276, 8.338, 14.092], [-3.604, 4.652, 14.101], [0.702, 4.647, 14.151], [-5.567, 6.01, 14.97], [-1.091, 5.954, 15.09], [0.375, 2.258, 15.009], [-3.298, 7.082, 15.593], [-1.64, 3.571, 15.914], [-5.098, 10.689, 15.896], [-5.408, 8.179, 16.611], [-3.852, 4.75, 16.615], [0.513, 4.689, 16.707], [-5.765, 5.887, 17.551], [-1.425, 5.975, 17.534], [0.323, 2.34, 17.521], [-3.506, 7.047, 18.159], [-1.528, 3.671, 18.487], [-7.548, 7.33, 18.483], [-3.822, 4.657, 19.18], [0.528, 4.88, 19.283], [-5.38, 8.469, 19.2], [-5.733, 6.068, 20.131], [-1.73, 5.862, 20.044], [0.21, 2.401, 20.072]]}, "structure_relaxed_in_r2scan": {"lattice_angstrom": [[2.555, 3.613, 0.0], [-7.665, 7.227, 0.0], [-2.337, 2.977, 34.26]], "species": ["Ga", "Ga", "Ga", "Ni", "Ni", "Ni", "Ta", "Ta", "Ta", "Ni", "Ni", "Ni", "N", "N", "N", "B", "B", "N", "B", "N", "B", "B", "N", "B", "N", "B", "N", "B", "N", "B", "N", "B", "N", "N", "B", "N", "N", "B", "N", "B", "B", "B", "B", "N", "B", "N", "B", "N", "B", "B", "N", "N", "B", "N", "N", "B", "B", "N", "N", "N", "B", "B", "N", "N", "N", "N", "N", "B", "B", "B", "B", "B", "N", "N", "N", "N", "N", "B", "B", "B", "B", "B", "N", "N", "N", "N", "N", "B", "B", "B", "B", "B", "N", "N", "N", "N", "N", "B", "B", "B", "B", "B", "N", "N", "N", "N", "N", "B", "B", "B", "B", "B", "N", "N", "N", "N", "N", "B", "B", "B", "B", "B", "B", "B", "N", "B", "B", "N", "N", "N", "N", "B", "B", "B", "B", "B", "N", "B", "N", "N", "N", "N", "B", "B", "N", "N", "B", "B", "B", "N", "N", "N", "B", "B", "B", "B", "B", "N", "N", "N", "N", "N", "Ni", "Ni", "Ni", "Ga", "Ga", "Ga", "Ni", "Ni", "Ni", "Ta", "Ta", "Ta", "Ni", "Ni", "Ni", "Ga", "Ga", "Ga", "Ni", "Ni", "Ni", "Ta", "Ta", "Ta", "Ni", "Ni", "Ni", "Ga", "Ga", "Ga", "Ni", "Ni", "Ni", "Ta", "Ta", "Ta", "Ni", "Ni", "Ni"], "cartesian_positions_angstrom": [[-3.039, 7.71, -13.442], [-1.309, 4.18, -13.501], [-7.336, 7.668, -13.39], [-5.194, 8.87, -12.503], [-1.601, 1.803, -12.578], [-3.578, 5.28, -12.527], [-1.25, 6.322, -11.651], [-5.507, 6.47, -11.589], [0.409, 3.015, -11.583], [-3.332, 7.655, -11.118], [-1.844, 4.018, -11.118], [-0.01, 0.485, -11.017], [-2.547, 2.675, -9.598], [-2.569, 6.344, -9.564], [-5.113, 9.92, -9.543], [-1.295, 5.414, -9.54], [-3.845, 9.055, -9.519], [-5.119, 6.299, -9.512], [-1.246, 1.853, -9.544], [0.018, 2.698, -9.504], [1.276, 1.852, -9.503], [-3.832, 5.538, -9.482], [-3.828, 4.513, -8.341], [-2.557, 3.606, -8.34], [1.283, 4.513, -8.305], [-2.554, 7.246, -8.317], [-1.284, 4.505, -8.3], [-0.0, -0.005, -8.303], [-3.839, 8.121, -8.286], [0.006, 3.636, -8.3], [-6.385, 8.115, -8.299], [-5.115, 7.24, -8.291], [-2.56, 2.71, -7.036], [-2.552, 6.327, -7.027], [-1.279, 5.42, -7.022], [0.001, 2.714, -7.017], [-5.109, 6.318, -7.014], [-3.828, 5.428, -7.02], [-5.112, 9.933, -7.009], [-1.277, 1.815, -7.027], [-3.836, 9.034, -7.01], [1.275, 1.808, -7.014], [-2.553, 3.611, -5.757], [-3.83, 4.514, -5.751], [-2.554, 7.225, -5.749], [-1.277, 4.515, -5.744], [0.002, 3.613, -5.748], [-3.832, 8.125, -5.739], [-5.111, 7.225, -5.744], [-0.003, 0.002, -5.745], [-6.389, 8.129, -5.739], [1.276, 4.521, -5.746], [-3.834, 5.422, -4.472], [-2.555, 6.322, -4.468], [-2.554, 2.712, -4.472], [-1.276, 5.421, -4.471], [-1.276, 1.809, -4.471], [-5.112, 6.324, -4.467], [-0.0, 2.713, -4.467], [-5.11, 9.938, -4.466], [-3.834, 9.033, -4.468], [1.277, 1.809, -4.468], [-3.832, 8.13, -3.194], [-1.278, 4.517, -3.194], [-3.832, 4.517, -3.194], [-6.387, 8.13, -3.194], [1.278, 4.517, -3.194], [-5.11, 7.227, -3.194], [-2.555, 3.613, -3.194], [-2.555, 7.227, -3.194], [-7.665, 7.227, -3.194], [0.0, 3.613, -3.194], [-5.11, 6.323, -1.916], [-2.555, 2.71, -1.916], [-2.555, 6.323, -1.916], [-5.11, 9.936, -1.916], [0.0, 2.71, -1.916], [-3.832, 9.033, -1.916], [-1.278, 5.42, -1.916], [-3.832, 5.42, -1.916], [-6.387, 9.033, -1.916], [-1.278, 1.807, -1.916], [-3.832, 8.13, -0.639], [-1.278, 4.517, -0.639], [-3.832, 4.517, -0.639], [-6.387, 8.13, -0.639], [1.278, 4.517, -0.639], [-5.11, 7.227, -0.639], [-2.555, 3.613, -0.639], [-2.555, 7.227, -0.639], [-7.665, 7.227, -0.639], [0.0, 3.613, -0.639], [-5.11, 6.323, 0.639], [-2.555, 2.71, 0.639], [-2.555, 6.323, 0.639], [-5.11, 9.936, 0.639], [0.0, 2.71, 0.639], [-3.832, 9.033, 0.639], [-1.278, 5.42, 0.639], [-3.832, 5.42, 0.639], [-6.387, 9.033, 0.639], [-1.278, 1.807, 0.639], [-3.832, 8.13, 1.916], [-1.278, 4.517, 1.916], [-3.832, 4.517, 1.916], [-6.387, 8.13, 1.916], [1.278, 4.517, 1.916], [-5.11, 7.227, 1.916], [-2.555, 3.613, 1.916], [-2.555, 7.227, 1.916], [-7.665, 7.227, 1.916], [0.0, 3.613, 1.916], [-5.11, 6.323, 3.194], [-2.555, 2.71, 3.194], [-2.555, 6.323, 3.194], [-5.11, 9.936, 3.194], [0.0, 2.71, 3.194], [-3.832, 9.033, 3.194], [-1.278, 5.42, 3.194], [-3.832, 5.42, 3.194], [-6.387, 9.033, 3.194], [-1.278, 1.807, 3.194], [0.002, 0.0, 4.472], [-0.002, 3.614, 4.47], [-6.386, 8.13, 4.47], [-5.109, 7.225, 4.467], [-2.556, 7.222, 4.471], [1.278, 4.515, 4.473], [-1.28, 4.515, 4.476], [-3.831, 8.127, 4.468], [-3.833, 4.51, 4.471], [-2.555, 3.609, 4.474], [-1.273, 1.814, 5.735], [1.277, 1.813, 5.739], [-3.837, 5.42, 5.733], [-1.279, 5.423, 5.747], [0.0, 2.717, 5.743], [-3.826, 9.041, 5.733], [-5.107, 6.328, 5.734], [-2.56, 6.319, 5.749], [-5.106, 9.937, 5.746], [-2.554, 2.706, 5.752], [-5.108, 7.262, 7.03], [-0.0, 3.63, 7.056], [-6.385, 8.12, 7.03], [-1.284, 4.502, 7.056], [0.011, 0.002, 7.055], [-2.559, 3.622, 7.064], [-2.563, 7.23, 7.046], [1.281, 4.494, 7.047], [-3.828, 8.122, 7.033], [-3.836, 4.49, 7.046], [-1.271, 1.94, 8.121], [-3.857, 5.543, 8.133], [-1.28, 5.527, 8.2], [-3.81, 9.16, 8.153], [1.284, 1.905, 8.182], [-5.104, 6.301, 8.193], [-0.0, 2.656, 8.235], [-2.555, 2.656, 8.27], [-2.581, 6.28, 8.277], [-5.095, 9.895, 8.286], [0.288, 1.925, 10.008], [-5.135, 5.704, 10.01], [-0.542, 5.946, 10.189], [-4.952, 10.378, 10.452], [-2.835, 6.969, 10.331], [-1.185, 3.705, 10.82], [-5.384, 7.953, 11.387], [1.065, 4.76, 11.664], [-3.361, 4.672, 11.499], [-5.758, 5.45, 12.315], [0.629, 2.328, 12.383], [-1.314, 5.902, 12.517], [-4.843, 10.78, 13.275], [-3.721, 6.75, 12.923], [-1.619, 3.341, 13.267], [-5.281, 8.29, 14.058], [-3.539, 4.672, 14.07], [0.693, 4.617, 14.116], [-5.49, 5.983, 14.919], [-1.001, 6.081, 15.118], [0.327, 2.147, 14.961], [-3.272, 7.11, 15.577], [-1.511, 3.668, 15.801], [-5.101, 10.603, 15.784], [-5.474, 8.128, 16.576], [-3.71, 4.734, 16.612], [0.727, 4.886, 16.705], [-5.802, 5.794, 17.47], [-1.483, 5.921, 17.519], [0.33, 2.378, 17.464], [-3.607, 6.974, 18.161], [-1.751, 3.498, 18.371], [-7.653, 7.253, 18.355], [-3.895, 4.62, 19.162], [0.41, 4.701, 19.216], [-5.499, 8.381, 19.138], [-5.826, 5.985, 20.04], [-1.749, 5.77, 20.003], [0.075, 2.276, 20.018]]}}, {"contact_face": "(110)", "contact_strains_percent": [5.7, 5.7], "area_angstrom2": 27.7, "formula": "B45Ga7N45Ni14Ta7", "electron_barrier_eV": 2.85, "hole_barrier_eV": 2.94, "interface_energy_J_per_m2": 3.49, "k_mesh": [6, 4, 1], "largest_force_eV_per_angstrom": 0.306, "relaxation_settled": true, "thickest_mixed_layer_angstrom": 0.0, "contact_atoms": 28, "contact_atoms_over_3.6_angstrom_from_the_semiconductors": 20, "structure_from_the_learned_potential": {"lattice_angstrom": [[2.555, 3.613, 0.0], [-5.11, 3.613, 0.0], [0.005, 0.011, 33.21]], "species": ["Ta", "Ni", "Ni", "Ga", "Ga", "Ni", "Ni", "Ta", "N", "N", "B", "N", "B", "B", "N", "B", "B", "N", "B", "N", "N", "N", "N", "B", "B", "B", "B", "N", "B", "B", "N", "N", "B", "B", "N", "N", "N", "B", "N", "N", "N", "B", "B", "B", "N", "N", "N", "B", "B", "B", "N", "N", "N", "B", "B", "B", "N", "N", "N", "B", "B", "B", "N", "N", "N", "B", "B", "B", "N", "N", "N", "B", "B", "B", "B", "N", "N", "N", "B", "B", "B", "N", "N", "B", "B", "N", "B", "N", "N", "B", "B", "N", "B", "B", "N", "B", "N", "N", "Ta", "Ni", "Ni", "Ga", "Ga", "Ni", "Ni", "Ta", "Ni", "Ga", "Ta", "Ni", "Ni", "Ga", "Ta", "Ni", "Ni", "Ga", "Ta", "Ni"], "cartesian_positions_angstrom": [[1.259, 4.525, -13.395], [-1.556, 3.522, -13.331], [-3.886, 5.18, -13.252], [-1.403, 6.228, -13.166], [0.02, 2.883, -11.535], [-2.372, 1.803, -11.367], [-0.036, 0.274, -11.256], [-2.577, 4.508, -11.228], [-2.555, 6.262, -9.625], [-2.553, 2.746, -9.563], [-1.241, 5.483, -9.518], [-0.003, 2.641, -9.509], [1.255, 1.81, -9.481], [-1.293, 1.901, -9.458], [-1.284, 0.875, -8.326], [2.548, 3.589, -8.307], [-0.0, 3.613, -8.297], [-1.263, 4.509, -8.29], [-2.54, 3.625, -8.261], [-3.835, 4.473, -8.268], [-2.556, 6.306, -7.032], [0.004, 2.701, -7.019], [-2.546, 2.706, -7.011], [-1.271, 1.804, -6.998], [-1.267, 5.418, -7.004], [1.274, 1.794, -6.988], [0.0, -0.006, -5.742], [-1.276, 0.895, -5.747], [0.002, 3.609, -5.736], [-2.545, 3.612, -5.725], [-1.272, 4.519, -5.74], [-3.83, 4.504, -5.734], [-1.272, 5.422, -4.46], [-1.274, 1.803, -4.465], [-2.552, 6.32, -4.473], [-2.548, 2.704, -4.464], [0.001, 2.704, -4.469], [1.282, 1.807, -4.462], [-1.278, 4.517, -3.194], [-3.832, 4.517, -3.194], [-1.278, 0.903, -3.194], [-2.555, 3.613, -3.194], [-5.11, 3.613, -3.194], [0.0, 3.613, -3.194], [-2.555, 2.71, -1.916], [-2.555, 6.323, -1.916], [0.0, 2.71, -1.916], [-1.278, 5.42, -1.916], [1.278, 1.807, -1.916], [-1.278, 1.807, -1.916], [-1.278, 4.517, -0.639], [-3.832, 4.517, -0.639], [-1.278, 0.903, -0.639], [-2.555, 3.613, -0.639], [0.0, 0.0, -0.639], [0.0, 3.613, -0.639], [-2.555, 2.71, 0.639], [-2.555, 6.323, 0.639], [0.0, 2.71, 0.639], [-1.278, 5.42, 0.639], [-3.832, 5.42, 0.639], [-1.278, 1.807, 0.639], [-1.278, 4.517, 1.916], [-3.832, 4.517, 1.916], [-1.278, 0.903, 1.916], [-2.555, 3.613, 1.916], [-5.11, 3.613, 1.916], [0.0, 3.613, 1.916], [-2.555, 2.71, 3.194], [-2.555, 6.323, 3.194], [0.0, 2.71, 3.194], [-1.278, 5.42, 3.194], [1.278, 1.807, 3.194], [-1.278, 1.807, 3.194], [-2.551, 3.616, 4.457], [-1.275, 4.513, 4.468], [-3.831, 4.512, 4.466], [-1.279, 0.897, 4.474], [0.001, -0.0, 4.468], [0.001, 3.612, 4.462], [1.272, 1.801, 5.724], [-0.004, 2.706, 5.743], [-2.546, 2.711, 5.737], [-1.27, 5.422, 5.731], [-1.278, 1.805, 5.728], [-2.56, 6.315, 5.759], [-2.55, 3.634, 6.987], [-3.843, 4.482, 7.0], [-1.267, 4.515, 7.019], [-0.002, 3.618, 7.029], [-0.011, -0.011, 7.031], [1.266, 4.493, 7.052], [-1.289, 1.901, 8.188], [1.248, 1.817, 8.207], [-0.005, 2.652, 8.246], [-1.245, 5.49, 8.246], [-2.551, 2.748, 8.289], [-2.563, 6.269, 8.346], [-2.58, 4.515, 9.95], [-0.053, 0.27, 9.996], [-2.371, 1.802, 10.091], [0.024, 2.885, 10.264], [-1.402, 6.231, 11.888], [1.227, 1.567, 11.978], [-1.56, 3.528, 12.049], [1.26, 4.534, 12.127], [-2.645, 2.035, 13.981], [-0.014, 2.754, 13.903], [-2.538, 4.619, 14.108], [-4.906, 3.666, 13.971], [0.992, 1.853, 15.967], [-3.832, 2.779, 15.97], [-1.344, 0.868, 15.965], [-1.205, 3.408, 15.97], [-2.642, 2.033, 17.957], [-0.01, 2.756, 18.032], [-2.537, 4.618, 17.826], [-4.906, 3.669, 17.969]]}, "structure_relaxed_in_r2scan": {"lattice_angstrom": [[2.555, 3.613, 0.0], [-5.11, 3.613, 0.0], [-0.051, -0.066, 33.144]], "species": ["Ta", "Ni", "Ni", "Ga", "Ga", "Ni", "Ni", "Ta", "N", "N", "B", "N", "B", "B", "N", "B", "B", "N", "B", "N", "N", "N", "N", "B", "B", "B", "B", "N", "B", "B", "N", "N", "B", "B", "N", "N", "N", "B", "N", "N", "N", "B", "B", "B", "N", "N", "N", "B", "B", "B", "N", "N", "N", "B", "B", "B", "N", "N", "N", "B", "B", "B", "N", "N", "N", "B", "B", "B", "N", "N", "N", "B", "B", "B", "B", "N", "N", "N", "B", "B", "B", "N", "N", "B", "B", "N", "B", "N", "N", "B", "B", "N", "B", "B", "N", "B", "N", "N", "Ta", "Ni", "Ni", "Ga", "Ga", "Ni", "Ni", "Ta", "Ni", "Ga", "Ta", "Ni", "Ni", "Ga", "Ta", "Ni", "Ni", "Ga", "Ta", "Ni"], "cartesian_positions_angstrom": [[1.318, 4.642, -13.377], [-1.466, 3.59, -13.289], [-3.863, 5.342, -13.205], [-1.353, 6.349, -13.186], [0.056, 2.992, -11.491], [-2.362, 1.846, -11.369], [-0.031, 0.289, -11.259], [-2.563, 4.567, -11.239], [-2.564, 6.246, -9.636], [-2.539, 2.77, -9.573], [-1.228, 5.504, -9.529], [-0.007, 2.654, -9.52], [1.233, 1.811, -9.498], [-1.282, 1.885, -9.51], [-1.284, 0.883, -8.329], [2.549, 3.6, -8.32], [0.003, 3.613, -8.321], [-1.261, 4.52, -8.302], [-2.546, 3.634, -8.291], [-3.838, 4.489, -8.275], [-2.56, 6.318, -7.035], [-0.009, 2.704, -7.022], [-2.555, 2.703, -7.019], [-1.28, 1.801, -7.019], [-1.278, 5.417, -7.025], [1.268, 1.803, -7.009], [-0.003, -0.004, -5.749], [-1.282, 0.894, -5.746], [-0.008, 3.607, -5.751], [-2.558, 3.606, -5.745], [-1.284, 4.513, -5.747], [-3.835, 4.512, -5.741], [-1.281, 5.416, -4.473], [-1.278, 1.807, -4.47], [-2.557, 6.322, -4.471], [-2.559, 2.706, -4.466], [-0.001, 2.71, -4.468], [1.275, 1.805, -4.468], [-1.278, 4.517, -3.194], [-3.832, 4.517, -3.194], [-1.278, 0.903, -3.194], [-2.555, 3.613, -3.194], [-5.11, 3.613, -3.194], [0.0, 3.613, -3.194], [-2.555, 2.71, -1.916], [-2.555, 6.323, -1.916], [0.0, 2.71, -1.916], [-1.278, 5.42, -1.916], [1.278, 1.807, -1.916], [-1.278, 1.807, -1.916], [-1.278, 4.517, -0.639], [-3.832, 4.517, -0.639], [-1.278, 0.903, -0.639], [-2.555, 3.613, -0.639], [0.0, 0.0, -0.639], [0.0, 3.613, -0.639], [-2.555, 2.71, 0.639], [-2.555, 6.323, 0.639], [0.0, 2.71, 0.639], [-1.278, 5.42, 0.639], [-3.832, 5.42, 0.639], [-1.278, 1.807, 0.639], [-1.278, 4.517, 1.916], [-3.832, 4.517, 1.916], [-1.278, 0.903, 1.916], [-2.555, 3.613, 1.916], [-5.11, 3.613, 1.916], [0.0, 3.613, 1.916], [-2.555, 2.71, 3.194], [-2.555, 6.323, 3.194], [0.0, 2.71, 3.194], [-1.278, 5.42, 3.194], [1.278, 1.807, 3.194], [-1.278, 1.807, 3.194], [-2.555, 3.608, 4.472], [-1.28, 4.514, 4.468], [-3.832, 4.512, 4.465], [-1.274, 0.898, 4.473], [0.002, -0.005, 4.475], [-0.001, 3.612, 4.47], [1.275, 1.799, 5.735], [0.006, 2.708, 5.741], [-2.544, 2.711, 5.75], [-1.27, 5.428, 5.742], [-1.269, 1.809, 5.743], [-2.559, 6.319, 5.764], [-2.534, 3.65, 7.014], [-3.83, 4.496, 7.006], [-1.253, 4.541, 7.026], [0.003, 3.623, 7.036], [-0.001, -0.003, 7.04], [1.274, 4.503, 7.052], [-1.281, 1.895, 8.232], [1.23, 1.821, 8.223], [-0.007, 2.668, 8.24], [-1.23, 5.52, 8.255], [-2.538, 2.782, 8.293], [-2.569, 6.258, 8.358], [-2.563, 4.573, 9.961], [-0.029, 0.305, 9.975], [-2.364, 1.852, 10.09], [0.055, 2.994, 10.214], [-1.358, 6.35, 11.91], [1.244, 1.73, 11.93], [-1.465, 3.595, 12.01], [1.312, 4.642, 12.098], [-2.531, 2.18, 13.98], [0.064, 2.89, 13.918], [-2.475, 4.752, 14.038], [-4.845, 3.85, 13.978], [1.185, 2.05, 15.938], [-3.771, 2.9, 15.93], [-1.219, 1.071, 15.931], [-1.117, 3.699, 15.94], [-2.58, 2.108, 17.879], [0.024, 2.834, 17.952], [-2.508, 4.706, 17.83], [-4.887, 3.787, 17.883]]}}, {"contact_face": "(100)", "contact_strains_percent": [5.7, -0.4], "area_angstrom2": 55.4, "formula": "B96Ga15N96Ni24Ta15", "electron_barrier_eV": 3.28, "hole_barrier_eV": 2.5, "interface_energy_J_per_m2": 3.76, "k_mesh": [6, 2, 1], "largest_force_eV_per_angstrom": 0.19, "relaxation_settled": true, "thickest_mixed_layer_angstrom": 0.0, "contact_atoms": 54, "contact_atoms_over_3.6_angstrom_from_the_semiconductors": 34, "structure_from_the_learned_potential": {"lattice_angstrom": [[2.555, 3.613, 0.0], [-10.22, 7.227, 0.0], [-2.192, 0.563, 34.206]], "species": ["Ga", "Ta", "Ga", "Ga", "Ta", "Ta", "Ni", "Ni", "Ni", "Ni", "Ni", "Ni", "Ga", "Ta", "Ga", "Ta", "Ga", "Ta", "N", "N", "N", "B", "N", "B", "N", "B", "N", "B", "B", "B", "B", "N", "N", "B", "B", "N", "B", "N", "B", "N", "B", "N", "N", "B", "N", "N", "B", "N", "B", "N", "B", "N", "B", "B", "B", "N", "B", "B", "N", "B", "B", "N", "N", "B", "N", "N", "B", "B", "N", "B", "B", "N", "N", "N", "B", "N", "B", "N", "N", "N", "N", "N", "N", "N", "B", "B", "B", "B", "B", "B", "N", "N", "N", "N", "N", "N", "B", "B", "B", "B", "B", "B", "N", "N", "N", "N", "N", "N", "B", "B", "B", "B", "B", "B", "N", "N", "N", "N", "N", "N", "B", "B", "B", "B", "B", "B", "N", "N", "N", "N", "N", "N", "B", "B", "B", "B", "B", "B", "N", "N", "N", "N", "N", "N", "B", "B", "B", "B", "B", "B", "N", "B", "N", "B", "B", "N", "B", "N", "N", "N", "B", "B", "N", "B", "N", "N", "N", "B", "B", "B", "N", "N", "B", "B", "B", "N", "B", "B", "N", "B", "B", "N", "N", "N", "B", "N", "N", "B", "N", "B", "N", "N", "B", "B", "B", "N", "N", "B", "B", "B", "B", "B", "N", "N", "B", "N", "B", "N", "N", "N", "Ta", "Ga", "Ta", "Ga", "Ta", "Ga", "Ni", "Ni", "Ni", "Ni", "Ni", "Ni", "Ta", "Ta", "Ga", "Ga", "Ta", "Ga", "Ni", "Ni", "Ni", "Ni", "Ni", "Ni", "Ta", "Ta", "Ta", "Ga", "Ga", "Ga", "Ni", "Ni", "Ni", "Ni", "Ni", "Ni"], "cartesian_positions_angstrom": [[-7.419, 8.592, -14.28], [-7.08, 5.473, -14.266], [-0.214, 4.352, -14.276], [-3.856, 6.343, -14.23], [-0.002, 1.1, -14.225], [-3.294, 3.586, -14.198], [1.299, 2.866, -12.877], [-5.884, 7.179, -12.848], [-8.854, 6.684, -12.878], [-5.106, 4.624, -12.773], [-1.938, 5.484, -12.801], [-1.358, 2.715, -12.804], [-7.258, 5.435, -11.527], [-7.543, 8.493, -11.39], [0.01, 1.001, -11.393], [-3.864, 6.494, -11.368], [-3.09, 3.802, -11.354], [-0.104, 4.404, -11.319], [-2.605, 2.632, -9.623], [-0.022, 2.812, -9.59], [-7.65, 9.861, -9.598], [-1.252, 1.866, -9.57], [-7.624, 6.37, -9.558], [1.244, 1.892, -9.548], [-5.058, 6.248, -9.521], [-6.343, 9.114, -9.502], [-2.595, 6.284, -9.511], [-1.326, 5.447, -9.484], [-6.367, 5.522, -9.448], [-3.819, 5.436, -9.365], [0.003, -0.007, -8.345], [-8.954, 8.128, -8.321], [-1.268, 0.908, -8.313], [-7.644, 7.268, -8.311], [-5.092, 7.225, -8.286], [-6.346, 8.121, -8.292], [-0.004, 3.63, -8.293], [-6.388, 4.502, -8.294], [-2.562, 3.578, -8.273], [-1.308, 4.489, -8.282], [-5.122, 3.599, -8.271], [-3.831, 4.445, -8.26], [-7.663, 9.925, -7.046], [1.271, 1.803, -7.024], [-7.666, 6.339, -7.029], [0.002, 2.714, -7.022], [-1.267, 1.797, -7.011], [-2.561, 2.675, -7.022], [-6.378, 9.03, -7.013], [-5.102, 6.313, -7.008], [-6.387, 5.43, -7.0], [-2.571, 6.304, -6.997], [-1.292, 5.401, -6.99], [-3.835, 5.404, -6.97], [-0.004, -0.001, -5.758], [-1.272, 0.902, -5.745], [-5.104, 7.23, -5.731], [0.008, 3.611, -5.736], [-8.953, 8.13, -5.755], [-7.668, 7.242, -5.74], [-2.559, 3.606, -5.732], [-6.381, 8.13, -5.745], [-6.387, 4.52, -5.743], [-5.115, 3.607, -5.718], [-3.84, 4.508, -5.732], [-1.28, 4.506, -5.734], [-1.272, 1.803, -4.461], [1.274, 1.805, -4.468], [-7.666, 9.94, -4.481], [-6.388, 9.031, -4.464], [-6.388, 5.43, -4.461], [-5.108, 6.33, -4.465], [-7.672, 6.331, -4.469], [-0.002, 2.712, -4.465], [-1.28, 5.42, -4.456], [-2.552, 2.704, -4.47], [-3.829, 5.426, -4.456], [-2.555, 6.326, -4.455], [-6.387, 8.13, -3.194], [-3.832, 4.517, -3.194], [-6.387, 4.517, -3.194], [-1.278, 4.517, -3.194], [-8.942, 8.13, -3.194], [-1.278, 0.903, -3.194], [-7.665, 7.227, -3.194], [-5.11, 3.613, -3.194], [-5.11, 7.227, -3.194], [-2.555, 3.613, -3.194], [-10.22, 7.227, -3.194], [0.0, 3.613, -3.194], [-7.665, 6.323, -1.916], [-2.555, 6.323, -1.916], [-5.11, 6.323, -1.916], [-2.555, 2.71, -1.916], [-7.665, 9.936, -1.916], [0.0, 2.71, -1.916], [-6.387, 9.033, -1.916], [-3.832, 5.42, -1.916], [-6.387, 5.42, -1.916], [-1.278, 5.42, -1.916], [1.278, 1.807, -1.916], [-1.278, 1.807, -1.916], [-6.387, 8.13, -0.639], [-3.832, 4.517, -0.639], [-6.387, 4.517, -0.639], [-1.278, 4.517, -0.639], [-8.942, 8.13, -0.639], [-1.278, 0.903, -0.639], [-7.665, 7.227, -0.639], [-5.11, 3.613, -0.639], [-5.11, 7.227, -0.639], [-2.555, 3.613, -0.639], [0.0, 0.0, -0.639], [0.0, 3.613, -0.639], [-7.665, 6.323, 0.639], [-2.555, 6.323, 0.639], [-5.11, 6.323, 0.639], [-2.555, 2.71, 0.639], [-7.665, 9.936, 0.639], [0.0, 2.71, 0.639], [-6.387, 9.033, 0.639], [-3.832, 5.42, 0.639], [-6.387, 5.42, 0.639], [-1.278, 5.42, 0.639], [-8.942, 9.033, 0.639], [-1.278, 1.807, 0.639], [-6.387, 8.13, 1.916], [-3.832, 4.517, 1.916], [-6.387, 4.517, 1.916], [-1.278, 4.517, 1.916], [-8.942, 8.13, 1.916], [-1.278, 0.903, 1.916], [-7.665, 7.227, 1.916], [-5.11, 3.613, 1.916], [-5.11, 7.227, 1.916], [-2.555, 3.613, 1.916], [-10.22, 7.227, 1.916], [0.0, 3.613, 1.916], [-7.665, 6.323, 3.194], [-2.555, 6.323, 3.194], [-5.11, 6.323, 3.194], [-2.555, 2.71, 3.194], [-7.665, 9.936, 3.194], [0.0, 2.71, 3.194], [-6.387, 9.033, 3.194], [-3.832, 5.42, 3.194], [-6.387, 5.42, 3.194], [-1.278, 5.42, 3.194], [1.278, 1.807, 3.194], [-1.278, 1.807, 3.194], [-1.277, 4.52, 4.46], [-2.553, 3.618, 4.456], [-1.277, 0.898, 4.464], [-0.002, 3.614, 4.454], [-5.109, 3.618, 4.465], [-3.831, 4.524, 4.468], [-5.108, 7.227, 4.468], [-6.39, 8.133, 4.477], [-6.387, 4.527, 4.474], [-8.945, 8.137, 4.468], [-7.67, 7.226, 4.47], [0.005, -0.004, 4.468], [-2.563, 2.699, 5.734], [-1.285, 5.413, 5.724], [-0.004, 2.708, 5.738], [-2.559, 6.32, 5.746], [-5.103, 6.331, 5.753], [-3.836, 5.421, 5.739], [-1.277, 1.794, 5.732], [1.279, 1.804, 5.743], [-7.666, 9.936, 5.755], [-7.676, 6.326, 5.758], [-6.389, 5.438, 5.748], [-6.392, 9.032, 5.758], [-2.558, 3.601, 6.979], [-1.291, 4.504, 6.996], [-0.02, 3.601, 6.994], [-5.112, 3.624, 7.005], [-3.827, 4.515, 7.023], [-5.107, 7.234, 7.021], [0.007, -0.005, 7.02], [1.266, 4.489, 7.03], [-8.945, 8.136, 7.027], [-6.388, 4.534, 7.038], [-7.676, 7.224, 7.029], [-6.395, 8.126, 7.052], [-2.56, 2.643, 8.268], [-1.298, 5.411, 8.272], [-0.035, 2.686, 8.281], [-1.291, 1.775, 8.287], [-5.079, 6.322, 8.301], [-2.552, 6.323, 8.297], [-3.814, 5.432, 8.304], [1.263, 1.825, 8.293], [-6.368, 5.457, 8.326], [-7.665, 9.937, 8.316], [-7.68, 6.319, 8.327], [-6.39, 9.027, 8.355], [-2.548, 3.653, 9.369], [-5.085, 3.702, 9.484], [-0.054, 3.65, 9.483], [-5.076, 7.316, 9.517], [-1.315, 4.494, 9.512], [-3.78, 4.471, 9.542], [-7.709, 7.311, 9.557], [-6.347, 4.564, 9.584], [0.007, 0.061, 9.568], [-6.389, 8.061, 9.608], [-8.979, 8.227, 9.585], [1.218, 4.444, 9.628], [1.161, 2.581, 11.306], [-1.814, 2.066, 11.359], [-2.538, 4.79, 11.362], [-8.922, 6.368, 11.384], [-6.26, 6.683, 11.399], [-3.291, 7.365, 11.576], [-0.139, 0.826, 12.719], [-3.73, 2.943, 12.85], [-0.61, 3.81, 12.775], [-5.049, 8.437, 12.917], [-4.468, 5.562, 12.878], [-7.67, 8.273, 12.857], [-1.896, 1.832, 14.234], [-9.006, 6.532, 14.221], [-2.45, 4.725, 14.249], [0.933, 2.421, 14.21], [-5.663, 3.856, 14.305], [-6.189, 6.737, 14.29], [-4.368, 5.677, 15.647], [-0.672, 3.679, 15.646], [-7.635, 8.311, 15.544], [-7.505, 4.983, 15.66], [-3.671, 3.049, 15.738], [-0.577, 0.274, 15.842], [-2.422, 4.86, 17.094], [0.775, 2.031, 17.092], [-6.169, 6.87, 17.109], [-5.592, 4.032, 17.118], [-2.096, 1.761, 17.124], [-9.089, 6.257, 17.115], [-3.679, 3.169, 18.496], [-0.653, 0.242, 18.519], [-7.396, 5.027, 18.478], [-4.237, 5.942, 18.582], [-0.834, 3.436, 18.545], [-7.96, 7.785, 18.673]]}, "structure_relaxed_in_r2scan": {"lattice_angstrom": [[2.555, 3.613, 0.0], [-10.22, 7.227, 0.0], [-2.206, 0.599, 34.177]], "species": ["Ga", "Ta", "Ga", "Ga", "Ta", "Ta", "Ni", "Ni", "Ni", "Ni", "Ni", "Ni", "Ga", "Ta", "Ga", "Ta", "Ga", "Ta", "N", "N", "N", "B", "N", "B", "N", "B", "N", "B", "B", "B", "B", "N", "N", "B", "B", "N", "B", "N", "B", "N", "B", "N", "N", "B", "N", "N", "B", "N", "B", "N", "B", "N", "B", "B", "B", "N", "B", "B", "N", "B", "B", "N", "N", "B", "N", "N", "B", "B", "N", "B", "B", "N", "N", "N", "B", "N", "B", "N", "N", "N", "N", "N", "N", "N", "B", "B", "B", "B", "B", "B", "N", "N", "N", "N", "N", "N", "B", "B", "B", "B", "B", "B", "N", "N", "N", "N", "N", "N", "B", "B", "B", "B", "B", "B", "N", "N", "N", "N", "N", "N", "B", "B", "B", "B", "B", "B", "N", "N", "N", "N", "N", "N", "B", "B", "B", "B", "B", "B", "N", "N", "N", "N", "N", "N", "B", "B", "B", "B", "B", "B", "N", "B", "N", "B", "B", "N", "B", "N", "N", "N", "B", "B", "N", "B", "N", "N", "N", "B", "B", "B", "N", "N", "B", "B", "B", "N", "B", "B", "N", "B", "B", "N", "N", "N", "B", "N", "N", "B", "N", "B", "N", "N", "B", "B", "B", "N", "N", "B", "B", "B", "B", "B", "N", "N", "B", "N", "B", "N", "N", "N", "Ta", "Ga", "Ta", "Ga", "Ta", "Ga", "Ni", "Ni", "Ni", "Ni", "Ni", "Ni", "Ta", "Ta", "Ga", "Ga", "Ta", "Ga", "Ni", "Ni", "Ni", "Ni", "Ni", "Ni", "Ta", "Ta", "Ta", "Ga", "Ga", "Ga", "Ni", "Ni", "Ni", "Ni", "Ni", "Ni"], "cartesian_positions_angstrom": [[-7.381, 8.615, -14.282], [-7.062, 5.467, -14.279], [-0.208, 4.361, -14.266], [-3.837, 6.353, -14.225], [0.048, 1.17, -14.213], [-3.262, 3.564, -14.163], [1.351, 2.928, -12.908], [-5.912, 7.164, -12.872], [-8.798, 6.726, -12.929], [-5.101, 4.62, -12.83], [-1.947, 5.493, -12.782], [-1.311, 2.742, -12.794], [-7.299, 5.421, -11.516], [-7.545, 8.559, -11.394], [0.034, 0.915, -11.357], [-3.858, 6.525, -11.383], [-3.128, 3.84, -11.302], [-0.097, 4.43, -11.294], [-2.622, 2.61, -9.639], [-0.026, 2.825, -9.593], [-7.655, 9.864, -9.61], [-1.247, 1.886, -9.576], [-7.61, 6.392, -9.548], [1.23, 1.91, -9.562], [-5.057, 6.254, -9.533], [-6.321, 9.152, -9.515], [-2.607, 6.279, -9.51], [-1.361, 5.439, -9.5], [-6.361, 5.506, -9.5], [-3.828, 5.406, -9.417], [0.009, 0.013, -8.338], [-8.956, 8.153, -8.327], [-1.262, 0.924, -8.318], [-7.637, 7.292, -8.323], [-5.089, 7.24, -8.324], [-6.346, 8.155, -8.308], [-0.003, 3.648, -8.31], [-6.38, 4.517, -8.305], [-2.569, 3.576, -8.285], [-1.313, 4.489, -8.282], [-5.134, 3.598, -8.296], [-3.835, 4.444, -8.272], [-7.662, 9.946, -7.045], [1.276, 1.818, -7.034], [-7.653, 6.352, -7.026], [0.005, 2.725, -7.025], [-1.262, 1.806, -7.026], [-2.559, 2.681, -7.025], [-6.369, 9.057, -7.029], [-5.102, 6.322, -7.022], [-6.385, 5.436, -7.021], [-2.569, 6.308, -7.0], [-1.297, 5.405, -7.006], [-3.839, 5.405, -6.993], [0.009, 0.002, -5.756], [-1.271, 0.899, -5.75], [-5.108, 7.228, -5.749], [0.002, 3.612, -5.748], [-8.937, 8.137, -5.753], [-7.657, 7.238, -5.752], [-2.557, 3.599, -5.74], [-6.378, 8.14, -5.75], [-6.389, 4.52, -5.747], [-5.12, 3.606, -5.738], [-3.836, 4.5, -5.734], [-1.284, 4.507, -5.738], [-1.272, 1.801, -4.473], [1.279, 1.807, -4.473], [-7.663, 9.937, -4.474], [-6.383, 9.037, -4.473], [-6.389, 5.421, -4.471], [-5.11, 6.322, -4.468], [-7.661, 6.328, -4.47], [0.002, 2.71, -4.47], [-1.28, 5.414, -4.466], [-2.554, 2.7, -4.467], [-3.836, 5.416, -4.465], [-2.558, 6.317, -4.463], [-6.387, 8.13, -3.194], [-3.832, 4.517, -3.194], [-6.387, 4.517, -3.194], [-1.278, 4.517, -3.194], [-8.942, 8.13, -3.194], [-1.278, 0.903, -3.194], [-7.665, 7.227, -3.194], [-5.11, 3.613, -3.194], [-5.11, 7.227, -3.194], [-2.555, 3.613, -3.194], [-10.22, 7.227, -3.194], [0.0, 3.613, -3.194], [-7.665, 6.323, -1.916], [-2.555, 6.323, -1.916], [-5.11, 6.323, -1.916], [-2.555, 2.71, -1.916], [-7.665, 9.936, -1.916], [0.0, 2.71, -1.916], [-6.387, 9.033, -1.916], [-3.832, 5.42, -1.916], [-6.387, 5.42, -1.916], [-1.278, 5.42, -1.916], [1.278, 1.807, -1.916], [-1.278, 1.807, -1.916], [-6.387, 8.13, -0.639], [-3.832, 4.517, -0.639], [-6.387, 4.517, -0.639], [-1.278, 4.517, -0.639], [-8.942, 8.13, -0.639], [-1.278, 0.903, -0.639], [-7.665, 7.227, -0.639], [-5.11, 3.613, -0.639], [-5.11, 7.227, -0.639], [-2.555, 3.613, -0.639], [0.0, 0.0, -0.639], [0.0, 3.613, -0.639], [-7.665, 6.323, 0.639], [-2.555, 6.323, 0.639], [-5.11, 6.323, 0.639], [-2.555, 2.71, 0.639], [-7.665, 9.936, 0.639], [0.0, 2.71, 0.639], [-6.387, 9.033, 0.639], [-3.832, 5.42, 0.639], [-6.387, 5.42, 0.639], [-1.278, 5.42, 0.639], [-8.942, 9.033, 0.639], [-1.278, 1.807, 0.639], [-6.387, 8.13, 1.916], [-3.832, 4.517, 1.916], [-6.387, 4.517, 1.916], [-1.278, 4.517, 1.916], [-8.942, 8.13, 1.916], [-1.278, 0.903, 1.916], [-7.665, 7.227, 1.916], [-5.11, 3.613, 1.916], [-5.11, 7.227, 1.916], [-2.555, 3.613, 1.916], [-10.22, 7.227, 1.916], [0.0, 3.613, 1.916], [-7.665, 6.323, 3.194], [-2.555, 6.323, 3.194], [-5.11, 6.323, 3.194], [-2.555, 2.71, 3.194], [-7.665, 9.936, 3.194], [0.0, 2.71, 3.194], [-6.387, 9.033, 3.194], [-3.832, 5.42, 3.194], [-6.387, 5.42, 3.194], [-1.278, 5.42, 3.194], [1.278, 1.807, 3.194], [-1.278, 1.807, 3.194], [-1.279, 4.509, 4.46], [-2.557, 3.608, 4.467], [-1.277, 0.893, 4.466], [-0.001, 3.605, 4.468], [-5.112, 3.615, 4.473], [-3.831, 4.514, 4.468], [-5.105, 7.227, 4.476], [-6.385, 8.126, 4.472], [-6.385, 4.521, 4.47], [-8.94, 8.125, 4.466], [-7.662, 7.222, 4.476], [0.004, -0.007, 4.473], [-2.556, 2.694, 5.736], [-1.283, 5.41, 5.736], [-0.004, 2.694, 5.738], [-2.551, 6.324, 5.747], [-5.102, 6.325, 5.75], [-3.827, 5.419, 5.75], [-1.28, 1.791, 5.74], [1.281, 1.797, 5.746], [-7.659, 9.926, 5.747], [-7.663, 6.321, 5.754], [-6.381, 5.424, 5.756], [-6.381, 9.026, 5.757], [-2.554, 3.602, 6.994], [-1.285, 4.505, 7.001], [-0.017, 3.597, 7.002], [-5.106, 3.628, 7.023], [-3.821, 4.514, 7.023], [-5.09, 7.24, 7.029], [0.012, -0.008, 7.022], [1.274, 4.487, 7.023], [-8.939, 8.134, 7.024], [-6.376, 4.54, 7.035], [-7.665, 7.23, 7.032], [-6.382, 8.128, 7.046], [-2.551, 2.646, 8.276], [-1.295, 5.416, 8.29], [-0.03, 2.683, 8.284], [-1.287, 1.772, 8.286], [-5.067, 6.342, 8.31], [-2.544, 6.329, 8.306], [-3.806, 5.432, 8.326], [1.274, 1.83, 8.306], [-6.36, 5.478, 8.33], [-7.653, 9.949, 8.315], [-7.681, 6.336, 8.326], [-6.383, 9.037, 8.334], [-2.541, 3.61, 9.427], [-5.073, 3.69, 9.521], [-0.074, 3.65, 9.488], [-5.05, 7.332, 9.521], [-1.317, 4.487, 9.499], [-3.768, 4.458, 9.541], [-7.715, 7.318, 9.558], [-6.336, 4.578, 9.566], [0.025, 0.07, 9.569], [-6.382, 8.051, 9.611], [-8.969, 8.226, 9.59], [1.216, 4.418, 9.624], [1.167, 2.584, 11.282], [-1.87, 2.085, 11.316], [-2.521, 4.79, 11.37], [-8.918, 6.257, 11.334], [-6.268, 6.713, 11.383], [-3.374, 7.328, 11.553], [-0.157, 0.857, 12.727], [-3.765, 2.994, 12.886], [-0.596, 3.802, 12.764], [-5.067, 8.447, 12.945], [-4.487, 5.546, 12.921], [-7.691, 8.279, 12.878], [-1.94, 1.848, 14.211], [-9.035, 6.547, 14.201], [-2.439, 4.752, 14.239], [0.922, 2.429, 14.22], [-5.69, 3.87, 14.305], [-6.196, 6.734, 14.291], [-4.377, 5.702, 15.67], [-0.716, 3.654, 15.661], [-7.64, 8.291, 15.567], [-7.498, 5.018, 15.638], [-3.689, 3.067, 15.697], [-0.596, 0.343, 15.807], [-2.435, 4.863, 17.07], [0.784, 2.09, 17.084], [-6.136, 6.92, 17.117], [-5.606, 4.048, 17.111], [-2.091, 1.818, 17.11], [-9.084, 6.299, 17.068], [-3.698, 3.162, 18.513], [-0.629, 0.3, 18.506], [-7.346, 5.11, 18.508], [-4.265, 5.921, 18.51], [-0.786, 3.53, 18.515], [-7.971, 7.84, 18.597]]}}], "notes_on_the_results": {"notes": ["the search could add or remove atoms at the chemical potentials given, as if from a reservoir, and the interface energy includes what that gained; had the two crystals been their only source, with pure elements left over, the same cells would give 3.81 J/m², or less if those elements reacted in turn"]}, "run_times": ["structure search with the learned potential PET-MAD, 3 runs (118 to 246 atoms): 860 to 1,190 s each on 16 vCPUs (AMD EPYC).", "r²SCAN relaxation in our DFT code, 3 runs (118 to 246 atoms): 277 to 1,134 s each on 16 vCPUs (AMD EPYC).", "r²SCAN single point in our DFT code (201 atoms): 1,262 s on 16 vCPUs (AMD EPYC).", "r²SCAN single point in our DFT code, 2 runs (118 to 246 atoms): 76 to 182 s each on 16 vCPUs (AMD EPYC)."]}